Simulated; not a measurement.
{"formula": "C19H14FN3O3", "space_group": "P-1", "property": "band gap", "method": {"name": "HSE06, without phonons or spin–orbit coupling, but for the values that name the coupling", "program": "dft", "known_error": ""}, "notes": ["HSE06's band edges were sought on its k-mesh, at points where the ground state's bands lie at or near their edges, and where its own levels pointed to a narrower gap. So a place that symmetry doesn't fix is usually taken from those bands, and is only rough.", "Coordinates of k are in the reciprocal axes of the conventional cell."], "caution": "The crystal's structure or ground state is in some doubt; see the notes after the results.", "values": {"band_gap_eV": 3.49, "gap_type": "indirect, but nearly direct", "valence_top_at": "zone-boundary point k = (0, 0.5, −0.5)", "conduction_bottom_at": "zone-boundary point k = (0, 0.5, 0)", "least_direct_gap_eV": 3.52, "least_direct_gap_at": "near k = (0.07, 0.27, −0.12)", "band_gap_with_spin_orbit_eV": 3.49}, "structure": {"cell": {"a": 9.268, "b": 9.193, "c": 10.972, "alpha": 104.77, "beta": 110.92, "gamma": 102.39}, "sites": [["C", "2i", -0.0467, 0.309, 0.3777], ["C", "2i", -0.0164, 0.1812, 0.8168], ["C", "2i", -0.0075, 0.3478, 0.2647], ["C", "2i", 0.0254, 0.2252, 0.5877], ["C", "2i", 0.131, 0.8505, 0.4271], ["C", "2i", 0.0488, 0.2587, 0.4717], ["C", "2i", 0.1511, 0.8717, 0.3126], ["C", "2i", 0.1486, 0.7532, 0.8792], ["C", "2i", 0.1844, 0.6568, 0.6131], ["C", "2i", 0.2083, 0.9193, 0.9232], ["C", "2i", 0.1402, 0.2532, 0.8311], ["C", "2i", 0.2217, 0.6779, 0.9666], ["C", "2i", 0.1568, 0.3347, 0.2822], ["C", "2i", 0.1618, 0.2746, 0.7173], ["C", "2i", 0.2513, 0.2893, 0.3863], ["C", "2i", 0.339, 1.0106, 0.0538], ["C", "2i", 0.3531, 0.7663, 0.0967], ["C", "2i", 0.408, 0.9306, 0.1372], ["C", "2i", 0.5039, 0.7426, 0.4579], ["H", "2i", -0.0337, 0.167, 0.9062], ["H", "2i", 0.0015, 0.4727, 0.2793], ["H", "2i", 0.1533, 0.9787, 0.8548], ["H", "2i", 0.173, 0.5495, 0.9352], ["H", "2i", 0.2354, 0.8949, 0.5286], ["H", "2i", 0.2724, 0.9299, 0.324], ["H", "2i", 0.2452, 0.296, 0.9324], ["H", "2i", 0.2828, 0.3348, 0.7293], ["H", "2i", 0.3869, 0.1399, 0.0905], ["H", "2i", 0.3808, 0.7237, 0.4504], ["H", "2i", 0.4083, 0.7078, 0.1656], ["H", "2i", 0.498, 0.658, 0.3647], ["H", "2i", 0.4436, 0.136, 0.5361], ["H", "2i", 0.4566, 0.3196, 0.36], ["O", "2i", 0.1456, 0.4601, 0.1289], ["O", "2i", 0.1924, 0.2443, 0.4724], ["O", "2i", 0.3594, 0.3878, 0.209], ["N", "2i", 0.2953, 0.6189, 0.6112], ["N", "2i", 0.2232, 0.3959, 0.2034], ["N", "2i", 0.401, 0.2842, 0.4177], ["F", "2i", 0.466, 0.9826, 0.734]], "relaxed_in": "r²SCAN+rVV10", "starting_structure": "a measured one from the Crystallography Open Database"}, "ground_state": {"method": "r²SCAN+rVV10", "program": "dft", "energy_above_hull_meV_per_atom": 360, "band_gap_eV": 2.69, "magnetic_order": "none"}, "notes_on_the_results": {"notes": ["Spin–orbit coupling doesn't change the gap in r²SCAN on this structure, and so is taken not to change HSE06's.", "The remaining notes are on the crystal's structure and ground state.", "The crystal's relaxation moved far from the starting structure.", "Its volume ends 6% smaller and its cell's b ends 8% shorter than in the measured structure from which it began. The calculation leaves out thermal and zero-point expansion."]}, "run_times": {"this_property": ["HSE06 single point with band energies (80 atoms, 12 k-points, bands at 7 k-points): 48 s on 32 vCPUs (Intel Xeon).", "r²SCAN single point, 2 runs (80 atoms): 10 s (18 k-points) and 31 s (48 k-points) on 16 vCPUs (Intel Xeon).", "r²SCAN single point with band energies, 3 runs (80 atoms, 18 k-points): from 28 s (bands at 15 k-points) to 51 s (bands at 69 k-points) on 16 vCPUs (Intel Xeon), summing to 2.0 min.", "r²SCAN+SOC single point with band energies (80 atoms, 18 k-points, with a search for the band edges over many further k-points): 55 s on 16 vCPUs (Intel Xeon).", "Together these used 84 vCPU-minutes.", "Of these, the runs added for a study of the band edges with spin–orbit coupling (methods run: r²SCAN, r²SCAN+SOC) used 58 vCPU-minutes.", "A calculation may also rest on runs that weren't added for it."]}}